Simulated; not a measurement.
{"formula": "Pb2MgO2Cl2", "space_group": "C2/m", "property": "spin–orbit splittings at the band edges", "method": {"name": "r²SCAN with spin–orbit coupling", "program": "dft", "known_error": "In our tests on 11 semiconductors with no atom heavier than tellurium, r²SCAN's split-off energies were typically 5% under the measured ones (in Carrier and Wei, arXiv:cond-mat/0403409), while its gaps are usually too narrow, and its spin splittings have had only one test against measurement (Sakano et al., arXiv:1205.3005)."}, "notes": ["The bands, and so the gap, were made self-consistent with spin–orbit coupling, with no atom moved.", "The crystal has an inversion, which with time reversal keeps every level twofold, so no band's spins are split.", "Coordinates of k are in the reciprocal axes of the conventional cell.", "The remaining notes are on the crystal's structure and ground state.", "The gap in r²SCAN+rVV10 is typically 20 to 30% too narrow, by our tests.", "With spin–orbit coupling a gap in r²SCAN+rVV10 is usually too narrow, so it needn't be nearer the real one than the gap without."], "structure": {"cell": {"a": 11.934, "b": 3.697, "c": 7.618, "beta": 123.3}, "sites": [["Pb", "4i", 0.1852, 0, 0.7598], ["Mg", "2a", 0, 0, 0], ["O", "4i", 0.1839, 0, 0.0614], ["Cl", "4i", 0.4342, 0, 0.7222]], "relaxed_in": "r²SCAN+rVV10", "starting_structure": "a calculated one from the Open Quantum Materials Database"}, "values": {"r²SCAN_gap_without_the_coupling_eV": 3.15, "r²SCAN_gap_with_the_coupling_eV": 2.97, "valence_top_at": "near k = (0.99, 0.26, −0.49)", "conduction_bottom_at": "near k = (1.06, 0, −0.27)", "valence_spin_splitting_meV": 0, "valence_spin_splitting_coefficient_α_eV_Å": 0, "conduction_spin_splitting_meV": 0, "conduction_spin_splitting_coefficient_α_eV_Å": 0}, "ground_state": {"method": "r²SCAN+rVV10", "program": "dft", "energy_above_hull_meV_per_atom": 50, "magnetic_order": "none"}, "notes_on_the_results": {"notes": ["Without the coupling, neither edge is a threefold level that lies clear of the other bands, so no split-off energy is given."]}, "run_times": {"this_property": ["r²SCAN single point, 2 runs (7 atoms): 6 s (60 k-points) and 16 s (288 k-points) on 4 vCPUs (Intel Xeon).", "r²SCAN single point with band energies, 3 runs (7 atoms, 60 k-points): from 11 s (bands at 61 k-points) to 16 s (bands at 134 k-points) on 4 vCPUs (Intel Xeon), summing to 39 s.", "r²SCAN+SOC single point with band energies (7 atoms, 60 k-points, with a search for the band edges over many further k-points): 5 s on 16 vCPUs (AMD EPYC).", "Together these used 5.4 vCPU-minutes."]}}